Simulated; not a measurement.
{"formula": "Y3O4Cl", "space_group": "Cmcm", "property": "phonon spectrum", "method": {"name": "harmonic phonons by finite displacements in r²SCAN", "program": "The DFT code for the forces and phonopy 4.13 for the interpolation, with our own scripts for the force constants and sums", "known_error": "In our tests of r²SCAN on insulators without moments, the highest optical frequency at Γ, without any longitudinal shift, was typically 1.3% from the measured one (91 crystals) and the entropy at 298 K 1.2% (62), with nine in ten within about 6 and 4%, but one soft polar mode was 30% too low."}, "notes": ["The force constants are from frozen waves at 6 distinct wavevectors, on a superlattice that is at least 8 Å across.", "The LO–TO splitting is from Born charges and ε∞ found by perturbation theory with r²SCAN.", "The optical frequencies at Γ are without the shift of the longitudinal modes.", "The sums over the modes are given whether or not the crystal survives to each temperature, and leave out anharmonicity and thermal expansion.", "An instability between the calculated wavevectors could be missed, as could a weak one to a uniform strain.", "The Debye temperature is that of a Debye spectrum with the same mean frequency, and can lie far from the usual one, which rests on the sound waves.", "The dispersion's lines are in the reciprocal axes of the conventional cell, and run from Γ up to the wave that doubles the primitive cell. A point with * is interpolated, which is least sure for the lowest branches, and can make a real mode imaginary. At ζ = 0 the longitudinal modes have their shift for that direction. On a superlattice under 10 Å across, a low mode with * can be off by half or more, as one was in our test of HfVGe. Here the interpolation may well make the lowest modes too soft.", "Wavevectors q are in the reciprocal axes of the conventional cell. After ≡ comes the shortest equivalent one.", "The remaining notes are on the crystal's structure and ground state.", "The gap in r²SCAN is typically 20 to 30% too narrow, by our tests."], "caution": "Some of these results are doubtful; see the notes after them.", "structure": {"cell": {"a": 4.025, "b": 11.62, "c": 11.602}, "sites": [["Y", "4c", 0, 0.3763, 0.25], ["Y", "8f", 0, 0.3204, 0.6013], ["O", "4c", 0, 0.5611, 0.25], ["O", "4c", 0, 0.8022, 0.25], ["O", "8f", 0, 0.267, 0.0886], ["Cl", "4a", 0, 0, 0]], "relaxed_in": "r²SCAN", "starting_structure": "a calculated one from the Materials Cloud three-dimensional crystals database, as copied in the data set Massive Atomic Diversity"}, "values": {"has_imaginary_modes": false, "highest_frequency_cm-1": 660, "optical_frequencies_at_gamma_cm-1": [48, 53, 66, 82, 98, 101, 108, 120, 144, 145, 145, 154, 161, 164, 170, 186, 192, 210, 210, 213, 259, 265, 298, 329, 334, 363, 367, 371, 372, 390, 412, 417, 434, 436, 448, 463, 492, 494, 508, 550, 550, 555, 588, 593, 607], "highest_longitudinal_frequency_at_gamma_cm-1": 647, "frequencies_at_zone_boundary_cm-1": {"q = (1, 0, 0) ≡ (0, 1, 0)": [21, 44, 53, 67, 73, 92, 97, 98, 100, 109, 143, 148, 151, 151, 153, 154, 163, 164, 165, 200, 206, 222, 224, 229, 269, 282, 327, 337, 360, 375, 378, 381, 390, 412, 434, 441, 448, 462, 463, 489, 521, 524, 543, 550, 555, 565, 639, 644], "q = (0, 0, 1/2)": [35, 35, 53, 53, 65, 65, 87, 87, 100, 100, 137, 137, 144, 144, 158, 158, 164, 164, 190, 190, 190, 190, 255, 255, 281, 281, 332, 332, 367, 367, 385, 385, 398, 398, 443, 443, 451, 451, 491, 491, 529, 529, 553, 553, 594, 594, 603, 603], "q = (1, 0, 1/2) ≡ (0, 1, 1/2)": [58, 58, 62, 62, 67, 67, 90, 90, 123, 123, 135, 135, 150, 150, 151, 151, 157, 157, 201, 201, 204, 204, 221, 221, 279, 279, 333, 333, 373, 373, 394, 394, 398, 398, 417, 417, 451, 451, 490, 490, 520, 520, 553, 553, 553, 553, 641, 641], "q = (1/2, 1/2, 0)": [76, 79, 92, 96, 102, 118, 124, 128, 132, 140, 148, 151, 161, 165, 165, 180, 190, 205, 241, 244, 254, 260, 271, 283, 292, 300, 313, 313, 336, 336, 337, 342, 382, 391, 393, 398, 405, 408, 447, 449, 501, 504, 577, 580, 580, 601, 654, 658], "q = (1/2, 1/2, 1/2)": [85, 85, 93, 93, 104, 104, 118, 118, 143, 143, 153, 153, 167, 167, 179, 179, 198, 198, 219, 219, 269, 269, 277, 277, 296, 296, 312, 312, 334, 334, 341, 341, 388, 388, 394, 394, 423, 423, 430, 430, 506, 506, 574, 574, 596, 596, 656, 656]}, "dispersion_cm-1": {"(ζ, 0, 0)": {"ζ = 0": [0, 0, 0, 48, 66, 82, 93, 98, 101, 108, 120, 144, 145, 145, 154, 161, 164, 170, 191, 192, 210, 210, 213, 259, 265, 298, 329, 334, 363, 367, 371, 372, 412, 417, 434, 436, 448, 463, 492, 494, 508, 523, 550, 555, 588, 593, 607, 617], "ζ = 1/2*": [77, 88, 93, 97, 106, 117, 123, 129, 131, 137, 141, 150, 157, 160, 166, 180, 195, 224, 232, 252, 252, 253, 258, 292, 297, 297, 308, 317, 334, 335, 336, 344, 386, 389, 392, 398, 404, 412, 446, 450, 499, 509, 575, 580, 582, 597, 654, 659], "ζ = 1": [21, 44, 53, 67, 73, 92, 97, 98, 100, 109, 143, 148, 151, 151, 153, 154, 163, 164, 165, 200, 206, 222, 224, 229, 269, 282, 327, 337, 360, 375, 378, 381, 390, 412, 434, 441, 448, 462, 463, 489, 521, 524, 543, 550, 555, 565, 639, 644]}, "(0, ζ, 0)": {"ζ = 0": [0, 0, 0, 48, 53, 66, 82, 101, 101, 108, 120, 144, 145, 154, 161, 164, 170, 171, 186, 192, 210, 210, 213, 259, 266, 298, 329, 334, 363, 367, 371, 373, 390, 412, 417, 434, 436, 463, 492, 494, 508, 544, 549, 555, 564, 588, 607, 647], "ζ = 1/2*": [14, 34, 53, 59, 67, 90, 96, 100, 101, 105, 108, 129, 148, 150, 154, 157, 169, 173, 194, 201, 202, 210, 227, 246, 262, 292, 328, 335, 359, 373, 374, 379, 390, 412, 429, 434, 434, 462, 478, 493, 512, 547, 550, 555, 558, 561, 627, 646], "ζ = 1": [21, 44, 53, 67, 73, 92, 97, 98, 100, 109, 143, 148, 151, 151, 153, 154, 163, 164, 165, 200, 206, 222, 224, 229, 269, 282, 327, 337, 360, 375, 378, 381, 390, 412, 434, 441, 448, 462, 463, 489, 521, 524, 543, 550, 555, 565, 639, 644]}, "(0, 0, ζ)": {"ζ = 0": [0, 0, 0, 53, 58, 66, 82, 98, 101, 108, 129, 145, 145, 145, 154, 161, 164, 170, 186, 192, 210, 211, 213, 259, 265, 298, 329, 334, 367, 370, 372, 390, 399, 412, 434, 436, 448, 463, 492, 494, 508, 549, 550, 555, 588, 593, 602, 607], "ζ = 1/4*": [18, 28, 45, 54, 56, 64, 84, 86, 96, 122, 131, 135, 146, 147, 148, 163, 164, 176, 182, 187, 192, 205, 239, 259, 270, 293, 330, 333, 366, 369, 377, 392, 395, 406, 439, 441, 447, 460, 491, 493, 515, 543, 550, 555, 589, 597, 599, 607], "ζ = 1/2": [35, 35, 53, 53, 65, 65, 87, 87, 100, 100, 137, 137, 144, 144, 158, 158, 164, 164, 190, 190, 190, 190, 255, 255, 281, 281, 332, 332, 367, 367, 385, 385, 398, 398, 443, 443, 451, 451, 491, 491, 529, 529, 553, 553, 594, 594, 603, 603]}}, "density_of_states": {"bin_width_cm-1": 40, "percent_of_modes": [1, 6, 11, 11, 10, 7, 6, 5, 7, 7, 8, 4, 4, 3, 6, 2, 3]}, "mean_frequency_cm-1": 298, "mean_frequency_by_element_cm-1": {"Y": 198, "O": 419, "Cl": 112}, "debye_temperature_of_the_mean_frequency_K": 571, "widest_gap_cm-1": 0, "zero_point_energy_meV_per_atom": 55.3, "vibrational_free_energy_meV_per_atom": {"50 K": 55, "100 K": 53, "200 K": 41, "298 K": 21, "600 K": -79, "1000 K": -269}, "vibrational_entropy_J_per_K_mol_atoms": {"50 K": 2.0, "100 K": 6.7, "200 K": 15.9, "298 K": 23.5, "600 K": 39.1, "1000 K": 51.4}, "isochoric_heat_capacity_J_per_K_mol_atoms": {"50 K": 4.1, "100 K": 9.8, "200 K": 17.0, "298 K": 20.5, "600 K": 23.6, "1000 K": 24.4}, "isochoric_specific_heat_at_298_K_J_per_g_K": 0.447, "mean_on_site_force_constant_N_per_m": {"Y": 258, "O": 183, "Cl": 32}, "rms_displacement_along_one_axis_at_298_K_Å": null, "rms_displacement_along_one_axis_at_0_K_Å": null, "rms_displacement_by_axis_at_298_K_Å": null}, "ground_state": {"method": "r²SCAN", "program": "dft", "energy_above_hull_meV_per_atom": 13, "magnetic_order": "none"}, "notes_on_the_results": {"notes": ["No mode is imaginary at the wavevectors that were calculated. Between them the interpolation dips to 16i cm⁻¹ in a few modes, which is probably its own error.", "The zone's boundary is listed only where a wave doubles the cell. The softest mode there has 84% of its kinetic energy on Y and 16% on O, and moves the atoms mostly along a.", "The spectrum has no gap wider than 6 cm⁻¹.", "The displacements are unsettled and may be far off, and the sums at 50 to 200 K are less sure than the rest, since they rest on the longest waves, which the interpolation makes too soft."]}, "run_times": {"this_property": ["r²SCAN single point, 19 runs (16 atoms, 40 k-points): 9 to 24 s each on 4 vCPUs (AMD EPYC), summing to 5.4 min.", "r²SCAN single point, 53 runs (32 atoms, 20 k-points): 10 to 16 s each on 16 vCPUs (AMD EPYC), summing to 11 min.", "r²SCAN DFPT permittivity and Born charges with their ground state (16 atoms, 40 k-points, further k-points of its own for the field's response): 23 s on 4 vCPUs (Intel Xeon 6975P-C).", "phonopy, phonon spectrum and thermal properties from given force constants (16 atoms): 3 s on 4 vCPUs (AMD EPYC).", "phonopy, phonon density of states from given force constants (16 atoms): 2 s on 4 vCPUs (AMD EPYC).", "phonopy, phonon dispersion from given force constants (16 atoms): 2 s on 4 vCPUs (AMD EPYC).", "Together these used 3.4 vCPU-hours."]}}